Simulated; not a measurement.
{"material": "amorphous HfSiO₄", "defect": "Cl in place of O", "method": "These results are calculated by density functional theory, in the hybrid HSE06 unless a key names another functional. The film is modelled by 6 periodic cells, with no surface, which were chosen from 8 for a low energy, a wide gap and few dangling bonds. First the learned potential PET-MAD-S 1.6 quenched them from the melt at about 70 K/ps, with springs to keep hot anions from pairing. r²SCAN then aged each by keeping whichever of over 100 local disturbances lowered it, and r²SCAN+rVV10 relaxed it to zero stress. Plain r²SCAN then relaxed its atoms once more. Each site is a random O atom of a cell. The film only relaxes about the defect, and isn't melted or annealed with it, so an impurity that was there during growth may be bonded otherwise. Our plane-wave PAW DFT code relaxed each charge at fixed volume and spin, first in r²SCAN (500 eV) from distorted starts and from the neighbouring charges' structures, and then in HSE06 (450 eV) from the best of those, at Γ. Spin–orbit coupling and zero-point motion are left out. Charged cells have Kumagai and Oba's correction, and vertical levels that of Gake et al., both in our own code, with the film's dielectric constants from perturbation theory in r²SCAN, at Γ in one to three of its cells.", "known_error": "In our tests, mostly on vacancies, H and main-group guests in oxides and nitrides, a site's thermodynamic level in HSE06 moved by 0.05 eV in VASP at the same structures (root mean square), by 0.2 in a cell four times as large, and by 0.2 with 60% more starts, which moved a mean of six sites by 0.1. Most hardly moved, and a few by 1 eV or more. Those starts moved HSE06's vertical levels by 0.4 eV, and formation energies in both HSE06 and r²SCAN by 0.2, apart from two sites in Si₃N₄. Where we compared them, HSE06's gaps of such cells lay from about 1.5 eV under measured ones (SiO₂ and AlN) to about 1 over (Nb₂O₅), so whether a level near an edge is in a real film's gap isn't settled.", "check_against_measurements": "In HSE06, eleven vertical levels in amorphous oxides were 0.9 eV from measured absorption, photoemission and detrapping energies (root mean square), which misses our bar of 0.6, though an absorption also has the attraction that these leave out. The error in a change was 1.2 eV, against 2.1 for predicting none. HSE06's thermodynamic levels in two silicate glasses failed against redox potentials in melts: under 80% of pairs were in order, and changes were worse than predicting none. A melt compensates each charge and these cells don't, and the errors follow the defect's charge, by about 1 eV for each unit.", "definitions": "A level is the Fermi level at which two relaxed charges are equal in energy, whatever barrier lies between them. A vertical level keeps the atoms of its first charge, and has no attraction between electron and hole. Each method's edges are its own highest filled and lowest empty levels of the same cell with nothing added. They can be tail states, and they and the film's own traps can lie on the miscoordinated atoms that a fast quench leaves. U is the level at which a charge gains an electron less that at which it loses one. It is given only at sites where every carrier is on or beside the defect, so its mean needn't be the difference of the mean levels. A carrier counts as spread if under about half of it lies in a sphere of 15 atoms' volume. So small a cell can't hold a shallow, hydrogen-like state. A state with no unpaired electron is spin-restricted. Each method has its own state of each charge, which is the lowest that it found, except that one with a spread carrier has to be 0.7 eV lower to count, and one with a carrier trapped elsewhere 0.5 eV. Charges that weren't tried can be lower, as the film itself can trap further carriers. A bond is any contact within 0.45 Å of the covalent radii's sum that no third atom bridges at over 80°. Formation energies have the Fermi level at the method's own valence edge, and exchange atoms with Cl₂ molecules and O₂ molecules. They leave out what the glass itself gained, where undoing the defect shows a gain. An atom's spin or share is that in its Voronoi cell.", "charges_tried": ["+1", "0", "−1"], "site": "3 of 6", "place_angstrom": [9.6, 9.0, 1.24], "bonds_of_the_O_that_was_there_in_r2scan": "Si at 1.65, Hf at 2.17, Hf at 2.20 Å", "the_host_cells_atoms_by_number_of_bonds_in_r2scan": {"Hf": {"5": 3, "6": 9, "7": 6}, "O": {"2": 35, "3": 35, "4": 2}, "Si": {"4": 18}}, "structure_before_relaxing_made_from_the_r2scan_host": {"lattice_angstrom": [[11.518, -0.113, 0.34], [-0.113, 11.461, 0.199], [0.34, 0.199, 11.289]], "positions_angstrom": {"Hf1": [7.66, 9.2, 2.18], "Hf2": [6.88, 6.23, 3.73], "Hf3": [9.66, 10.24, 7.6], "Hf4": [7.88, 3.55, 4.8], "Hf5": [10.28, 5.76, 9.98], "Hf6": [1.87, 8.16, 2.47], "Hf7": [10.61, 1.58, 5.61], "Hf8": [9.3, 8.92, 10.45], "Hf9": [7.27, 6.75, 11.38], "Hf10": [7.3, 0.22, 5.04], "Hf11": [2.53, 3.62, 5.85], "Hf12": [1.2, 1.51, 1.29], "Hf13": [2.42, 6.29, 8.42], "Hf14": [11.29, 7.45, 7.28], "Hf15": [5.84, 5.38, 6.86], "Hf16": [1.48, 0.86, 7.5], "Hf17": [9.59, 0.59, 2.69], "Hf18": [4.98, 1.98, 6.75], "O19": [6.54, 9.59, 6.0], "O20": [5.34, 0.03, 6.17], "O21": [5.98, 5.49, 8.83], "O22": [7.21, 1.67, 10.68], "O23": [5.86, 9.75, 2.57], "O24": [10.62, 7.07, 11.47], "O25": [10.53, 7.1, 2.91], "O26": [0.44, 6.56, 8.76], "O27": [6.72, 6.99, 5.91], "O28": [11.37, 9.42, 6.47], "O29": [9.76, 3.47, 5.84], "O30": [6.53, 2.09, 5.36], "O31": [7.47, 4.14, 2.76], "O32": [2.27, 10.68, 8.38], "O33": [4.5, 3.94, 6.6], "O34": [4.78, 9.69, 8.24], "O35": [9.92, 5.5, 7.9], "O36": [4.1, 11.14, 3.84], "O37": [10.92, 6.75, 5.5], "O38": [0.94, 3.48, 1.36], "O39": [8.79, 10.44, 9.35], "O40": [4.07, 6.64, 6.83], "O41": [8.59, 7.06, 9.86], "O42": [3.47, 5.2, 9.66], "O43": [3.64, 10.18, 10.57], "O44": [4.86, 0.98, 9.79], "O45": [3.94, 9.11, 5.83], "O46": [4.98, 6.28, 3.23], "O47": [0.95, 9.36, 3.75], "O48": [2.9, 8.11, 9.14], "O49": [2.88, 7.24, 4.4], "O50": [5.47, 6.03, 11.29], "O51": [6.28, 4.71, 4.91], "O52": [9.72, 2.86, 8.24], "O53": [4.51, 0.02, 1.01], "O54": [0.67, 8.42, 0.95], "O55": [7.76, 8.18, 4.07], "O56": [0.88, 2.35, 5.79], "O57": [3.36, 9.27, 2.07], "O58": [7.47, 6.99, 1.95], "O59": [11.11, 0.34, 1.5], "O60": [1.78, 7.71, 6.72], "O61": [3.01, 4.6, 4.2], "O62": [3.63, 1.87, 4.95], "O63": [3.06, 2.02, 7.4], "O64": [8.87, 5.54, 4.36], "O65": [5.37, 3.51, 10.48], "O66": [1.83, 4.95, 7.04], "O67": [8.08, 4.77, 0.2], "O68": [8.18, 10.69, 3.71], "O69": [2.5, 6.3, 2.16], "O70": [0.56, 1.94, 8.87], "O71": [9.82, 1.42, 10.4], "O72": [8.67, 0.18, 6.36], "O73": [10.49, 8.63, 8.75], "O74": [10.81, 3.91, 10.33], "O75": [2.63, 1.03, 11.13], "O76": [8.84, 8.62, 6.59], "O77": [10.95, 2.26, 3.45], "O78": [10.83, 11.32, 4.65], "O79": [7.52, 8.84, 11.43], "O80": [8.19, 11.25, 1.25], "O81": [11.07, 0.33, 7.19], "O82": [8.67, 1.66, 4.22], "O83": [1.79, 11.28, 5.4], "O84": [9.98, 4.26, 1.9], "O85": [8.54, 2.22, 1.32], "O86": [6.26, 2.34, 8.23], "O87": [11.47, 4.84, 3.86], "O88": [7.74, 4.32, 6.9], "O89": [2.12, 1.01, 2.9], "Si90": [3.19, 7.68, 5.93], "Si91": [7.57, 8.34, 5.68], "Si92": [10.4, 6.05, 4.17], "Si93": [11.27, 3.71, 2.73], "Si94": [9.3, 4.13, 7.3], "Si95": [10.69, 7.78, 1.45], "Si96": [8.47, 3.89, 1.51], "Si97": [5.95, 2.17, 9.79], "Si98": [3.33, 9.64, 9.08], "Si99": [4.42, 10.41, 2.42], "Si100": [5.05, 9.92, 6.68], "Si101": [5.02, 5.05, 10.07], "Si102": [3.41, 5.94, 3.43], "Si103": [0.46, 10.37, 4.87], "Si104": [4.0, 0.22, 10.91], "Si105": [8.57, 1.3, 11.39], "Si106": [2.99, 0.63, 4.18], "Si107": [10.66, 2.5, 9.55], "Cl108": [9.6, 9.0, 1.24]}}, "gap_in_hse06_ev": 6.04, "gap_in_r2scan_ev": 4.88, "levels": [{"charges": "+1/0", "above_valence_edge_in_hse06_ev": 4.36, "below_conduction_edge_in_hse06_ev": 1.67, "above_valence_edge_in_r2scan_ev": 3.44, "notes_on_hse06": ["Here a carrier lies mainly on the film's atoms beyond the defect's first neighbours at charge 0, in a trap that the film has anyway or that the defect made."]}, {"charges": "0/−1", "above_valence_edge_in_hse06_ev": 3.11, "below_conduction_edge_in_hse06_ev": 2.93, "above_valence_edge_in_r2scan_ev": 2.35, "notes_on_hse06": ["Here a carrier lies mainly on the film's atoms beyond the defect's first neighbours at charge 0 and −1, in a trap that the film has anyway or that the defect made."]}, {"charges": "+1/−1", "above_valence_edge_in_hse06_ev": 3.73, "below_conduction_edge_in_hse06_ev": 2.3, "above_valence_edge_in_r2scan_ev": 2.89, "notes_on_hse06": ["Here a carrier lies mainly on the film's atoms beyond the defect's first neighbours at charge −1, in a trap that the film has anyway or that the defect made."]}], "states_in_hse06": [{"charge": "+1", "unpaired_electrons": 0, "lowest_of_the_charges_tried_at_fermi_levels": "below 3.73 eV", "formation_energy_in_hse06_ev": 0.52, "formation_energy_in_r2scan_ev": 1.27, "correction_included_in_hse06_ev": 0.28, "bonds_of_the_added_Cl": "Si at 2.15, Hf at 2.70, Hf at 2.79 Å", "unpaired_electrons_tried_in_either_method": [0], "starts": {"HSE06": 1, "r²SCAN": 8}, "largest_force_ev_per_angstrom": 0.027, "relaxed_positions_of_atoms_that_moved_over_0.15_angstrom": {"Hf3": [9.68, 10.23, 7.45], "Hf6": [2.01, 8.06, 2.51], "Hf8": [9.29, 8.91, 10.23], "O24": [10.44, 7.1, 11.44], "O28": [11.38, 9.39, 6.32], "O39": [8.64, 10.33, 9.12], "O47": [0.88, 9.33, 3.56], "O54": [0.89, 7.82, 0.9], "O59": [11.08, 0.6, 1.43], "O69": [2.62, 6.2, 2.2], "O73": [10.59, 8.73, 8.67], "O79": [7.71, 8.87, 11.49], "Si95": [10.88, 7.44, 1.42], "Cl108": [10.18, 9.46, 1.22]}}, {"charge": "0", "unpaired_electrons": 1, "carriers": "some trapped elsewhere in the film", "formation_energy_in_hse06_ev": 4.89, "formation_energy_in_r2scan_ev": 4.71, "bonds_of_the_added_Cl": "Hf at 2.39 Å", "atoms_with_most_spin": [{"atom": "Si95", "spin": 0.53, "from_the_added_atom_angstrom": 3.0, "bonds": "O at 1.59, O at 1.61, O at 1.62 Å"}, {"atom": "Hf1", "spin": 0.12, "from_the_added_atom_angstrom": 4.3, "bonds": "O at 1.88, O at 2.08, O at 2.10, O at 2.21, O at 2.25, O at 2.26 Å"}], "other_minima": [{"uncorrected_energy_over_this_in_hse06_ev": 0.27, "unpaired_electrons": 1}, {"uncorrected_energy_over_this_in_hse06_ev": 0.92, "unpaired_electrons": 1, "carriers": "on or beside the defect"}], "unpaired_electrons_tried_in_either_method": [1], "starts": {"HSE06": 4, "r²SCAN": 13}, "largest_force_ev_per_angstrom": 0.041, "relaxed_positions_of_atoms_that_moved_over_0.15_angstrom": {"Hf3": [9.69, 10.16, 7.34], "Hf8": [9.23, 8.93, 10.09], "Hf14": [11.41, 7.34, 7.2], "O22": [7.15, 1.54, 10.73], "O23": [5.82, 9.81, 2.38], "O24": [10.38, 7.2, 11.46], "O25": [10.37, 7.03, 2.88], "O39": [8.51, 10.24, 8.9], "O41": [8.54, 6.94, 9.75], "O54": [0.61, 8.27, 1.0], "O55": [7.48, 8.2, 3.97], "O72": [8.77, 0.28, 6.27], "O73": [10.29, 8.41, 8.43], "O76": [8.91, 8.73, 6.15], "O79": [7.72, 8.83, 11.43], "Cl108": [10.83, 9.99, -0.56]}}, {"charge": "−1", "unpaired_electrons": 0, "carriers": "some trapped elsewhere in the film", "lowest_of_the_charges_tried_at_fermi_levels": "above 3.73 eV", "formation_energy_in_hse06_ev": 7.99, "formation_energy_in_r2scan_ev": 7.06, "correction_included_in_hse06_ev": 0.14, "bonds_of_the_added_Cl": "Hf at 2.49, Hf at 3.14, Hf at 3.19 Å", "shortest_new_or_shortened_unbridged_contacts_between_the_films_cations": ["Hf1–Si95 at 3.06 Å"], "trapped_pairs": [{"what": "a pair of electrons", "mainly_on": [{"atom": "Si95", "share": 0.43, "from_the_added_atom_angstrom": 3.4, "bonds": "O at 1.63, O at 1.68, O at 1.68, Hf at 3.06 Å"}, {"atom": "Hf1", "share": 0.12, "from_the_added_atom_angstrom": 4.7, "bonds": "O at 1.94, O at 2.08, O at 2.12, O at 2.24, O at 2.25, O at 2.29, Si at 3.06 Å"}]}], "unpaired_electrons_tried_in_either_method": [0, 2], "starts": {"HSE06": 1, "r²SCAN": 21}, "largest_force_ev_per_angstrom": 0.015, "relaxed_positions_of_atoms_that_moved_over_0.15_angstrom": {"Hf5": [10.34, 5.93, 9.93], "Hf6": [1.7, 8.17, 2.39], "Hf8": [9.26, 8.93, 10.24], "O23": [5.79, 9.67, 2.45], "O24": [10.49, 7.28, 11.44], "O32": [2.43, 10.74, 8.31], "O39": [8.48, 10.22, 9.04], "O54": [0.44, 8.61, 1.0], "O55": [7.62, 8.18, 4.0], "O57": [3.21, 9.32, 2.08], "O67": [7.95, 4.68, 0.28], "O70": [0.54, 2.09, 8.9], "O73": [10.22, 8.32, 8.51], "O74": [10.77, 4.05, 10.33], "O76": [8.91, 8.77, 6.27], "O85": [8.44, 2.14, 1.4], "Si95": [10.4, 8.02, 1.52], "Cl108": [10.94, 10.19, -1.06]}}]}